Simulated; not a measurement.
{"formula": "SrAg3Pd4O12", "space_group": "Im-3", "property": "band gap", "method": {"name": "HSE06, without phonons or spin–orbit coupling", "program": "dft", "known_error": "In our tests HSE06 left no gap in two magnets that are measured to have one of about 1 eV or more."}, "notes": ["The calculation keeps the crystal's symmetry, so it could miss a gap that needs orbitals or charges to order, or atoms to pair.", "The remaining notes are on the crystal's structure and ground state.", "Without a U, r²SCAN can turn an insulating oxide or halide with moments into a metal.", "r²SCAN can give a metal moments that are too large, or that the real one lacks, and can choose the wrong order."], "caution": "Some of these results are doubtful; see the notes after them.", "structure": {"cell": {"a": 7.693}, "sites": [["Ag", "6b", 0, 0.5, 0.5], ["Sr", "2a", 0, 0, 0], ["Pd", "8c", 0.25, 0.25, 0.25], ["O", "24g", 0, 0.1774, 0.3031]], "relaxed_in": "r²SCAN", "starting_structure": "a calculated one from the Open Quantum Materials Database"}, "values": {"band_gap_eV": 0.0, "sizes_of_the_largest_moments_within_atomic_spheres_μB": {"Pd": 0.47, "Ag": 0.12}}, "ground_state": {"method": "r²SCAN", "program": "dft", "energy_above_hull_meV_per_atom": 30, "band_gap_eV": 0.0, "magnetic_order": "ferromagnetic", "kind_of_order_is_decided_in_this_method": false}, "notes_on_the_results": {"notes": ["It isn't counted as a half-metal in HSE06: the minority spin has a gap of 1.60 eV, but the Fermi level lies at or beyond its upper edge.", "HSE06's run for the gap ends with other moments than the ground state's: the net moment per formula unit goes from 0.54 to 3.00 μB and the moment on one Pd goes from 0.08 to 0.47 μB."]}, "run_times": {"this_property": ["HSE06 single point with band energies (20 atoms, 4×4×4 k-mesh, bands at 3 k-points, spin-polarised): 3.0 min on 16 vCPUs (Intel Xeon).", "PBEsol+U single point (20 atoms, 3×3×3 k-mesh, spin-polarised): 15 s on 4 vCPUs (Intel Xeon).", "HSE06 single point (20 atoms, 4×4×4 k-mesh, spin-polarised): 65 s on 16 vCPUs (Intel Xeon).", "Together these used 67 vCPU-minutes."]}}